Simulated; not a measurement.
{"formula": "CaAl2Si2O7(OH)2·H2O", "space_group": "Cmcm", "property": "the elastic constants, and the bulk, shear and Young's moduli, in a hybrid", "method": {"name": "small strains in a hybrid, starting from the crystal as relaxed in r²SCANh", "program": "dft", "run_in": "r²SCANh", "in_general": "The crystal is strained slightly along each independent direction, in the hybrid that relaxed it and its own magnetic order. Each cell's atoms are relaxed on a coarse k-mesh, and r²SCAN's change of stress on a fine one corrects for that, except in a magnetic or correlated insulator, or where a strain nearly closes r²SCAN's gap. The moduli are Hill's means at 0 K. The DFT code relaxes the crystal and each strained cell's atoms, and gives the stresses. Our own scripts combine them and fit the constants."}, "values": {"bulk_modulus_in_GPa": null, "shear_modulus_in_GPa": null, "Young's_modulus_in_GPa": null}, "structure": {"cell": {"a": 5.809, "b": 8.806, "c": 13.108}, "sites": [["Ca", "4c", 0, 0.1658, 0.25], ["Al", "8d", 0.25, 0.25, 0], ["H", "8f", 0, 0.035, 0.5644], ["H", "8f", 0, 0.1646, 0.6883], ["Si", "8f", 0, 0.4825, 0.6326], ["O", "4c", 0, 0.4507, 0.25], ["O", "4c", 0, 0.8959, 0.25], ["O", "8f", 0, 0.1426, 0.5518], ["O", "8f", 0, 0.3605, 0.0651], ["O", "16h", 0.2291, 0.3818, 0.6152]], "relaxed_in": "r²SCANh", "starting_structure": "a measured one from the Crystallography Open Database"}, "notes_on_the_results": {"notes": ["There are no elastic constants in r²SCANh. The strained cells are first relaxed in r²SCAN, from r²SCANh's structure. There a strain of about 1% moves atoms by up to 0.27 Å, too far for the stresses to be taken as linear in it. So in that functional, and at that lattice, the crystal is very soft along that motion, or unstable. Atoms of the site O2 move furthest, one of them roughly along a, under the strain ε₃ = −1%, ε₆ = +1.5% (x along a and y in the plane of a and b)."]}, "run_times": {"this_calculation": ["r²SCAN relaxation in a fixed cell for the elastic constants, 7 runs (38 atoms, 64 k-points): from 12 s (6 steps) to 52 s (8 steps) on 16 vCPUs, summing to 3.0 min."]}}